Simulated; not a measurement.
{"title": "A matched pair for the selective deposition of Ru: Ru(EtCp)₂, with IiPr as the inhibitor, on Ru(0001) and on Si₃N₄", "precursor": "Ru(EtCp)₂ [bis(ethylcyclopentadienyl)ruthenium]", "inhibitor": "IiPr [1,3-diisopropylimidazol-2-ylidene]", "series": ["Selective deposition: Ru(EtCp)₂ [bis(ethylcyclopentadienyl)ruthenium], after each inhibitor, on two surfaces. The first is bare Ru(0001), and the second is amorphous Si₃N₄ with 4.3 NH₂ and 4.3 NH per nm²"], "method": "Plane-wave PAW DFT, on periodic slabs. Learned potentials quenched any glass and proposed the poses and paths, and r²SCAN+rVV10 refined the lowest, so it gives the structures, bond lengths and charges. The other functionals' energies are single points on those structures, with hybrids only where the slab has a gap. A lower pose or path may exist, and only a few sorts of first reaction were searched. On a layer those were up to three sorts at what is left of the surface, and one attack on the inhibitor.", "known_errors": "Such calculations failed our test of whether they predict a measured selectivity. A kinetic rule, which we fixed beforehand, turned their energies into a call of growth on one surface, on the other, or with no selectivity. It was right for 22 of 50 published cases (44%), where always saying “no selectivity” is right for 25. Of the 25 selective cases it got 6 and had 3 backwards, and it called 9 of the other 25 selective. Where all the functionals agreed it was right for 19 of 38. On 24 further cases it got 11, as does that same guess. This tests the slabs, the energies and that rule together, and says nothing of any one energy's accuracy. The simpler comparisons of rates that are given here weren't tested themselves, and neither they nor the methods' agreement should be read as a forecast of whether or where a film grows. Each surface is one small, ideal patch, which is taken to stay as it is. A rate is that of the most reactive site that was found, however scarce, so a face with few such sites can seem as reactive as one with many. Steps, grain boundaries, dirt, later reactions, the precursor's decomposition in the gas and the growth of nuclei are left out, so a ratio of first steps' rates isn't a film's selectivity. This method's transition states missed our check against measurements: r²SCAN+rVV10 put 18 of 19, mostly of small molecules on silicon and metals, lower against the gas than experiments do, and was off by 0.38 eV on average (76% of their mean size, or 3.7 decades in a rate at 250 °C), and rev-vdW-DF2 by 0.30 eV (59%). A second check judged r²SCAN+rVV10's mean errors by pass marks that we fixed beforehand. Its measurements are mostly of small molecules, and its desorptions mostly of weakly bound ones, near 200 K. The 55 free-energy barriers to desorption from metals were 22% off, mostly too high, which passes, but is no better than guessing one value for all (rev-vdW-DF2 was 30% off, mostly too low, and misses). Without Au and Ag r²SCAN+rVV10's error is 32%, which would miss. The 31 on bare oxides and graphite were 18% off, which passes (rev-vdW-DF2 was 29% off, and misses). The 20 prefactors of desorption were 1.5 decades off, mostly too high, which only just passes, but is no better than guessing one value for all. The 16 free-energy barriers to a first reaction on metals were 26% off, mostly too low, which misses (rev-vdW-DF2 was 26% off, mostly too low, and misses). The 14 free-energy barriers to a layer's decomposition on metals were 51% off, mostly too high, which misses, and is no better than guessing one value for all (rev-vdW-DF2 was 50% off, and misses). The worst was four times too high, in a perfect layer that left its fragments no free site, and 3 more layers gave no value. The 10 chances that a precursor reacts at a collision were 4.2 decades off, too high in 8, which misses, and is no better than guessing one value for all (rev-vdW-DF2 was 4.0 decades off, too high in 8, and misses). About half of those references are our estimates from the dose that saturates a face, whereas the calculation is for its best site. The 12 chances that H₂ or CH₄ reacts at a collision with a metal were 1.6 decades off, too high in 12, which passes (rev-vdW-DF2 was 1.0 decades off, too high in 10, and passes). The 43 full layers' densities were 27% off, which misses. On metals the outcome was right for 42 of 43 molecules that react on heating, and 18 of 27 that leave whole, which misses. Another 5 of its slowest cases hadn't ended. No rate was checked for a precursor of Mo, Ru or Hf, on a native oxide, or for any precursor on a layer. The Si₃N₄ slab isn't in its lowest form. The values here count from the slab as it was prepared, unless they say otherwise.", "definitions": "Energies are electronic ones, in eV, with no zero-point term. A binding energy, a top and a reaction energy count from the surface and the molecule apart, and are negative where they lie lower. A reaction's top is its highest saddle, or what stands in for one, and its products may lie higher still. Its barrier is that top above the whole molecule's bound state, as it's given. No barrier was searched between that state and the gas or a path's start, so the desorption barrier is taken as the binding's size. A reaction's values are those of the site where its path was followed, and its product may lie lower at another. A table of the fastest reaction's rates takes each method's own fastest at each temperature. But on a layer each reaction's way in from the gas was followed too, and gives the top where it's the harder step. A star marks what is bound to the surface, and ·H a molecule or ligand that has taken up a hydrogen.", "rates": {"about": "Rates are by transition-state theory, from each named method's energies on r²SCAN+rVV10's structures, with a value for each temperature. The spread is the range of the methods' logarithms. rev-vdW-DF2 and optB88-vdW are close kin, so their agreement shows little. Gases are ideal, with their translation, rigid rotation, symmetry number and spin. Calculated vibrations are r²SCAN+rVV10's harmonic ones, of the whole molecule and of the surface's light atoms that it engages. A small imaginary one counts as real, and any under 50 cm⁻¹ is raised to that. Estimated vibrations come from a rule of ours, which turns a gas's rigid motions into soft vibrations and is fitted to calculated ones, so their prefactors are only typical ones. On 919 calculated states, most of them outside that fit, it misses the free energy's thermal part by 12% on average (about 13-fold in a rate at 280 °C), and by far more with bulky ligands, so it's shifted to match a like calculated state where there is one. For a bulky precursor that is bonded or reacting on an insulator's layer, that shift instead comes from fits of ours to how tightly its structure is held, made on about 4,000 calculated states. With each face left out in turn, they miss those states' thermal part by 5% on average (about threefold in a rate at 250 °C). They're less sure in the most crowded states, and at a top that is no saddle. On a conductor's layer the same fits are used, and are less sure, since they were made on insulators. They're corrected there by half of their mean miss on the clean face, for that precursor or else for others. Every site is taken to cover 0.2 nm², to match the calculated one, to ignore its neighbours and to trap each molecule that strikes it while it's empty. Desorption follows from that by detailed balance. “At once” marks a constant over kT/h, about 10¹³ s⁻¹, where this theory fails and no spread is given. A reaction's rate is how fast an unreacted site is converted for good, if that were its only reaction. A product can fall back until its by-product leaves, or until a further step uses it up, which is assumed to take a second. Only the time that a site spends unreacted is counted, so a rate can exceed that step's. An H atom that splits off an arriving molecule on a metal is assumed not to return. The rate includes the wait for a molecule, so it can't exceed the collisions, and methods that all reach that limit may still differ on the barrier. Tunnelling, other conformers and a weakly bound molecule's free gliding are left out, so the spread isn't the whole error. These are single steps on an ideal face, and not rates of growth.", "celsius": [150, 250, 350], "pressures_Pa": {"precursor": 10, "inhibitor": 100}}, "surfaces": {"Ru(0001)": {"is": "bare Ru(0001)", "work_function_eV": {"r²SCAN+rVV10": 5.15}}, "Si₃N₄": {"is": "amorphous Si₃N₄ with 4.3 NH₂ and 4.3 NH per nm²", "note": "This is one patch of 1.2 nm² of one glass, whose sites differ from each other and from other patches'. Its top has tetrahedra that share an edge, which may be unusually reactive.", "slab's_band_edges_from_the_vacuum_eV": {"r²SCAN+rVV10": {"highest_filled": -4.53, "lowest_empty": -0.76}, "HSE06-D3(BJ)": {"highest_filled": -5.15, "lowest_empty": -0.75}}}}, "precursor_on_the_clean_surfaces": {"Ru(0001)": {"cell": "1.01 nm², 64 atoms before the gas, 3×3 k-points and 510 eV", "doubts": ["Some of these results are doubtful; see the notes after them."], "whole_molecule": {"held_by": "3 bonds between its Ru and the face's Ru and 5 bonds between its C and the face's Ru", "shortest_distances_Å": {"its Ru to the face's Ru": 2.56, "its C to the face's Ru": 2.14}, "its_most_stretched_bond": "Ru–C, by 114%", "bader_charge_of_the_bound_molecule_e": -0.38, "binding_energy_eV": {"r²SCAN+rVV10": -3.15, "rev-vdW-DF2": -2.7, "optB88-vdW": -2.62, "spread": "0.53 eV (17%)"}, "vibrations": "calculated", "desorption": {"log10_prefactor_per_second_at_250_C": 18.1, "log10_rate_constant_per_second": {"r²SCAN+rVV10": [-20.3, -13.0, -8.0], "rev-vdW-DF2": [-15.0, -8.6, -4.3], "optB88-vdW": [-14.0, -7.9, -3.7], "spread": [6.3, 5.1, 4.3]}}}, "fastest_reaction_by_r²SCAN+rVV10_at_250_C": {"equation": "Ru(EtCp)₂ → C₁₄H₁₇Ru* + H*, by C–H scission", "doubts": ["Its top is the highest structure on the lowest way through all that DFT's search calculated, and may be no true saddle.", "Some of these results are doubtful; see the notes after them."], "sort": "scission of one of its C–H bonds", "lengths_at_its_top_Å": {"C–H, parting": 1.44}, "bader_charge_of_the_gas's_atoms_at_its_end_e": -0.59, "barrier_eV": {"r²SCAN+rVV10": 0.21, "rev-vdW-DF2": 0.18, "optB88-vdW": 0.22, "spread": "0.04 eV (19%)"}, "reaction_energy_eV": {"r²SCAN+rVV10": -3.94, "rev-vdW-DF2": -3.44, "optB88-vdW": -3.31, "spread": "0.63 eV (16%)"}, "vibrations": "calculated", "log10_prefactor_per_second_at_250_C": 13.0, "notes_on_the_results": {"doubts": ["An approximate top stands in for its transition state, so its rate is rough.", "On its path the molecule comes near its periodic image, so the values include that contact."]}}, "log10_rate_of_the_fastest_reaction_per_site_per_second": {"r²SCAN+rVV10": [4.2, 4.1, 4.1], "rev-vdW-DF2": [4.2, 4.1, 4.1], "optB88-vdW": [4.2, 4.1, 4.1], "spread": [0.0, 0.0, 0.0]}, "other_reactions": [{"equation": "Ru(EtCp)₂ → Ru(EtCp)* + EtCp*", "no_result": "DFT followed it, but its top, its product or its rate was unsound, so its values are left out. As calculated it wasn't clearly faster than those that are given, though it might be."}], "notes_on_the_results": {"doubts": ["The bound molecule comes within 2.3 Å of its periodic image, so its energy includes that contact.", "The bound molecule has a bond far longer than in the gas (Ru–C, by 114%), so it's only loosely called whole. Its binding, and the barriers that count from it, are those of a molecule that has already opened or partly come apart."]}}, "Si₃N₄": {"cell": "1.16 nm², 105 atoms before the gas, 1×1 k-points and 510 eV", "doubts": ["Some of these results are doubtful; see the notes after them."], "whole_molecule": {"held_by": "no bond or hydrogen bond, going by distances", "shortest_distances_Å": {"its H to the face's Si": 2.65}, "bader_charge_of_the_bound_molecule_e": -0.01, "binding_energy_eV": {"r²SCAN+rVV10": -0.91, "rev-vdW-DF2": -0.8, "optB88-vdW": -1.08, "HSE06-D3(BJ)": -1.05, "ωB97M-V": -1.04, "spread": "0.28 eV (31%)"}, "vibrations": "calculated", "desorption": {"log10_prefactor_per_second_at_250_C": 17.6, "log10_rate_constant_per_second": {"r²SCAN+rVV10": [8.0, 9.8, 11.0], "rev-vdW-DF2": [9.3, 10.9, 12.0], "optB88-vdW": [6.0, 8.2, 9.7], "HSE06-D3(BJ)": [6.3, 8.5, 9.9], "ωB97M-V": [6.5, 8.6, 10.0], "spread": [3.3, 2.7, 2.3]}}}, "fastest_reaction_by_r²SCAN+rVV10_at_250_C": {"equation": "N–H* + Ru(EtCp)₂ → N–Ru(EtCp)* + EtCpH", "doubts": ["Some of these results are doubtful; see the notes after them."], "sort": "exchange of its EtCp with the face's N–H", "lengths_at_its_top_Å": {"N–H, parting": 1.43, "H–C, forming": 1.29, "Ru–N, forming": 2.11}, "barrier_eV": {"r²SCAN+rVV10": 2.53, "rev-vdW-DF2": 2.42, "optB88-vdW": 2.37, "HSE06-D3(BJ)": 2.73, "ωB97M-V": 3.03, "spread": "0.66 eV (26%)"}, "reaction_energy_with_the_by_product_in_the_gas_eV": {"r²SCAN+rVV10": 1.74, "rev-vdW-DF2": 1.67, "optB88-vdW": 1.47, "HSE06-D3(BJ)": 1.69, "ωB97M-V": 1.82, "spread": "0.35 eV (20%)"}, "desorption_barrier_of_the_by_product_eV": {"r²SCAN+rVV10": 0.66, "rev-vdW-DF2": 0.56, "optB88-vdW": 0.74, "HSE06-D3(BJ)": 0.54, "ωB97M-V": 0.48, "spread": "0.26 eV (39%)"}, "vibrations": "calculated", "log10_prefactor_per_second_at_250_C": 12.3, "notes_on_the_results": {"doubts": ["A stretch of its way has no located saddle, and a higher one may lie there.", "A path with a saddle 0.18 eV lower was passed over, for its poorer product or its other stages."]}}, "log10_rate_of_the_fastest_reaction_per_site_per_second": {"r²SCAN+rVV10": [-20.0, -16.4, -14.0], "rev-vdW-DF2": [-20.1, -16.5, -14.1], "optB88-vdW": [-16.2, -13.4, -11.4], "HSE06-D3(BJ)": [-20.8, -17.1, -14.5], "ωB97M-V": [-24.4, -20.1, -17.0], "spread": [8.2, 6.7, 5.6]}, "notes_on_the_results": {"doubts": ["The bound molecule comes within 2.7 Å of its periodic image, so its energy includes that contact."]}}}, "inhibitor_on_the_clean_surfaces": {"Ru(0001)": {"cell": "1.01 nm², 64 atoms before the gas, 3×3 k-points and 510 eV", "doubts": ["Some of these results are doubtful; see the notes after them."], "whole_molecule": {"held_by": "2 bonds between its N and the face's Ru and 5 bonds between its C and the face's Ru", "shortest_distances_Å": {"its N to the face's Ru": 2.07, "its C to the face's Ru": 2.13}, "its_most_stretched_bond": "C–N, by 8%", "bader_charge_of_the_bound_molecule_e": -0.58, "binding_energy_eV": {"r²SCAN+rVV10": -3.28, "rev-vdW-DF2": -2.8, "optB88-vdW": -2.68, "spread": "0.60 eV (18%)"}, "vibrations": "calculated", "desorption": {"log10_prefactor_per_second_at_250_C": 19.9, "log10_rate_constant_per_second": {"r²SCAN+rVV10": [-19.7, -12.1, -7.0], "rev-vdW-DF2": [-14.0, -7.5, -3.1], "optB88-vdW": [-12.4, -6.2, -2.0], "spread": [7.3, 5.9, 5.0]}}}, "fastest_reaction_by_r²SCAN+rVV10_at_250_C": {"equation": "IiPr → C₉H₁₅N₂* + H*, by C–H scission", "doubts": ["Some of these results are doubtful; see the notes after them."], "sort": "scission of one of its C–H bonds", "lengths_at_its_top_Å": {"C–H, parting": 1.54}, "bader_charge_of_the_gas's_atoms_at_its_end_e": -1.13, "barrier_eV": {"r²SCAN+rVV10": 0.65, "rev-vdW-DF2": 0.63, "optB88-vdW": 0.74, "spread": "0.11 eV (17%)"}, "top_eV": {"r²SCAN+rVV10": -2.63, "rev-vdW-DF2": -2.17, "optB88-vdW": -1.94, "spread": "0.69 eV (26%)"}, "reaction_energy_eV": {"r²SCAN+rVV10": -3.47, "rev-vdW-DF2": -2.94, "optB88-vdW": -2.66, "spread": "0.81 eV (23%)"}, "vibrations": "calculated", "log10_prefactor_per_second_at_250_C": 13.2, "notes_on_the_results": {"doubts": ["By r²SCAN+rVV10 at 250 °C its H could return within a second, so its rate holds only if that H is carried off.", "On its path the molecule comes near its periodic image, so the values include that contact.", "Its reaction energy is that of a lower form of the product, to which no way was calculated."]}}, "log10_rate_of_the_fastest_reaction_per_site_per_second": {"r²SCAN+rVV10": [5.3, 5.3, 5.2], "rev-vdW-DF2": [5.3, 5.3, 5.2], "optB88-vdW": [5.2, 5.3, 5.2], "spread": [0.1, 0.0, 0.0]}, "notes_on_the_results": {"doubts": ["The bound molecule comes within 2.9 Å of its periodic image, so its energy includes that contact."]}}, "Si₃N₄": {"cell": "2.33 nm², 210 atoms before the gas, 1×1 k-points and 510 eV", "whole_molecule": {"held_by": "2 hydrogen bonds between its C and the face's H", "shortest_distances_Å": {"its C to the face's H": 2.12}, "bader_charge_of_the_bound_molecule_e": 0.03, "binding_energy_eV": {"r²SCAN+rVV10": -1.09, "rev-vdW-DF2": -1.04, "optB88-vdW": -1.28, "HSE06-D3(BJ)": -1.21, "ωB97M-V": -1.16, "spread": "0.24 eV (22%)"}, "vibrations": "calculated", "desorption": {"log10_prefactor_per_second_at_250_C": 17.6, "log10_rate_constant_per_second": {"r²SCAN+rVV10": [6.0, 8.2, 9.7], "rev-vdW-DF2": [6.5, 8.7, 10.1], "optB88-vdW": [3.6, 6.3, 8.1], "HSE06-D3(BJ)": [4.5, 7.0, 8.7], "ωB97M-V": [5.1, 7.5, 9.1], "spread": [2.9, 2.4, 2.0]}}}, "fastest_reaction_by_r²SCAN+rVV10_at_250_C": {"equation": "N–H* + IiPr → N* and (IiPr·H)*", "doubts": ["Some of these results are doubtful; see the notes after them."], "sort": "protonation of its carbene by the face's N–H", "lengths_at_its_top_Å": {"N–H, parting": 1.39, "H–C, forming": 1.35}, "bader_charge_of_the_gas's_atoms_at_its_end_e": 0.57, "barrier_eV": {"r²SCAN+rVV10": 0.46, "rev-vdW-DF2": 0.48, "optB88-vdW": 0.48, "HSE06-D3(BJ)": 0.53, "ωB97M-V": 0.59, "spread": "0.13 eV (28%)"}, "top_eV": {"r²SCAN+rVV10": -0.63, "rev-vdW-DF2": -0.56, "optB88-vdW": -0.8, "HSE06-D3(BJ)": -0.68, "ωB97M-V": -0.57, "spread": "0.24 eV (38%)"}, "reaction_energy_eV": {"r²SCAN+rVV10": -0.82, "rev-vdW-DF2": -0.75, "optB88-vdW": -1.01, "HSE06-D3(BJ)": -0.86, "ωB97M-V": -0.84, "spread": "0.26 eV (32%)"}, "vibrations": "calculated", "log10_prefactor_per_second_at_250_C": 12.3, "notes_on_the_results": {"doubts": ["By r²SCAN+rVV10 at 250 °C its product mostly falls back, so its rate rests on the assumed further step, and would be higher if that is quicker."]}}, "log10_rate_of_the_fastest_reaction_per_site_per_second": {"r²SCAN+rVV10": [-4.8, -6.3, -7.4], "rev-vdW-DF2": [-5.6, -7.0, -8.0], "optB88-vdW": [-4.1, -4.5, -5.8], "HSE06-D3(BJ)": [-5.1, -5.9, -7.0], "ωB97M-V": [-4.9, -6.1, -7.2], "spread": [1.5, 2.5, 2.2]}}}, "inhibitor_layers": {"Ru(0001)": {"form": "a layer of C₉H₁₅N₂ from IiPr, held by N–Ru and C–Ru bonds (IiPr → C₉H₁₅N₂* + ½ H₂)", "doubts": ["Some of these results are doubtful; see the notes after them."], "molecules_in_the_cell": 3, "molecules_per_nm2": 1.9, "height_Å": 5.0, "bonds_to_the_face": {"N–Ru": {"for_each_molecule": 2.0, "mean_Å": 2.21}, "C–Ru": {"for_each_molecule": 4.3, "mean_Å": 2.23}}, "share_of_the_face_hidden_from_above": 0.93, "widest_opening_from_above_Å": 1.7, "widest_opening_with_one_missing_Å": 6.1, "energy_of_adding_the_first_eV": {"r²SCAN+rVV10": -2.81, "rev-vdW-DF2": -2.4, "optB88-vdW": -2.32, "spread": "0.49 eV (17%)"}, "notes_on_the_results": {"doubts": ["The program warned of the cell with 4 molecules (density in vacuum)."]}}, "Si₃N₄": {"no_layer": "No layer was built, since by r²SCAN+rVV10 the whole molecule leaves within a second even at 100 °C, and no reaction that was found would leave a lasting product within an hour at 1 kPa and up to 400 °C."}}, "precursor_on_a_full_layer": {"Ru(0001)": {"cell": "1.57 nm², with 178 atoms in the slab and its layer, 2×2 k-points and a cutoff of 510 eV", "doubts": ["Some of these results are doubtful; see the notes after them."], "not_searched": ["The clean face's reaction Ru(EtCp)₂ → Ru(EtCp)* + EtCp* wasn't searched here."], "whole_molecule": {"held_by": "no bond or hydrogen bond, going by distances", "shortest_distances_Å": {"its H to an inhibitor's H": 2.08}, "height_of_its_Ru_above_the_undisturbed_layer's_highest_heavy_atom_Å": 2.8, "bader_charge_of_the_bound_molecule_e": 0.0, "binding_energy_eV": {"r²SCAN+rVV10": -0.81, "rev-vdW-DF2": -0.7, "optB88-vdW": -1.0, "spread": "0.30 eV (37%)"}, "vibrations": "estimated", "desorption": {"log10_prefactor_per_second_at_250_C": 18.2, "log10_rate_constant_per_second": {"r²SCAN+rVV10": [9.9, 11.5, 12.6], "rev-vdW-DF2": [11.3, 12.6, "at once"], "optB88-vdW": [7.7, 9.7, 11.1], "spread": [3.6, 2.9, null]}}}, "fastest_reaction_by_r²SCAN+rVV10_at_250_C": {"equation": "Ru(EtCp)₂ → C₁₄H₁₇Ru* + H*, by C–H scission", "doubts": ["Some of these results are doubtful; see the notes after them."], "sort": "scission of one of its C–H bonds", "lengths_at_its_top_Å": {"C–H, parting": 1.41}, "barrier_eV": {"r²SCAN+rVV10": 1.59, "rev-vdW-DF2": 1.69, "optB88-vdW": 1.8, "spread": "0.21 eV (13%)"}, "reaction_energy_eV": {"rev-vdW-DF2": 0.5, "optB88-vdW": 0.3}, "vibrations": "estimated", "log10_prefactor_per_second_at_250_C": 12.4, "notes_on_the_results": {"doubts": ["By r²SCAN+rVV10 at 250 °C its H could return within a second, so its rate holds only if that H is carried off.", "The search took the layer to a lower form. Relaxed alone in r²SCAN+rVV10, it lies 0.17 eV lower for the reaction's top and 0.17 eV lower for the products on the surface, and those energies count from it. No barrier to the layer's change was calculated."]}}, "log10_rate_of_the_fastest_reaction_per_site_per_second": {"r²SCAN+rVV10": [-9.8, -8.4, -7.3], "rev-vdW-DF2": [-12.4, -10.4, -9.0], "optB88-vdW": [-10.2, -8.6, -7.5], "spread": [2.6, 2.0, 1.7]}, "notes_on_the_results": {"doubts": ["The search took the layer to a lower form. Relaxed alone in r²SCAN+rVV10, it lies 0.27 eV lower for the bound precursor, and that energy counts from it. No barrier to the layer's change was calculated."]}}}, "comparison": {"about": "These are calculated steps on ideal slabs, and no forecast of whether or where a film grows, even where the methods agree. A rule that we built on such steps called 22 of 50 published cases of selective deposition rightly (44%), where always saying “no selectivity” gets 25. What follows comes from the same states as the rates above. The precursor's uptake is how often an empty site gains it for at least a second. Where the bound molecule stays that long, every collision is assumed to count, less any that a calculated saddle before that state turns back. Otherwise it's the collisions times the chance of its likeliest reaction that leaves its central atom there. It has a range where a product can fall back or carry that atom off, or where the whole molecule, if it ignored its neighbours, would fill most sites but leaves within a second, as the further step that uses that state up takes a second or no time. Where r²SCAN+rVV10 has a by-product leave within that second, its calculated exit is the further step, and gives no range. By our own criterion the inhibitor stays where a lone molecule takes the layer's form within 100 s at 100 Pa, and then can't return to the gas within a second. A form that loses an H to a metal, or an acidic one to a bare metallic nitride's N or a metal's adsorbed O (whose hop to the metal is assumed), stays instead unless it's over 0.2 eV uphill in free energy, with that H adsorbed or gone as H₂ at 0.1 Pa, and always where we lack the H's energy. The layer is then taken to be complete, unless heat removes one of its molecules, or takes one over the top of a scission on a metal (other than a β hydrogen's), within a second, which may only thin it, and the precursor then has no rate. Nor has it where a form that wouldn't last crosses such a top, or loses one of two fragments other than H, sooner than it returns to the gas. Otherwise, where no form stays the surface is taken to be clean, though a few molecules may still break there, and where only another form does, whose layer wasn't calculated, the precursor has no rate. A layer is full by our own cut-off on what a further molecule gains, and a missing molecule's site is as it was before the inhibitor came. Further bonds, cross-links and reactions of a molecule's leftover ligands are left out, and only a few sorts of loss were searched. A form that has given off a by-product is assumed not to return, though on a hydroxylated oxide it might, by taking a neighbouring OH's proton.", "the_inhibitor's_fate": {"Ru(0001)": {"note": "These leave out its decomposition, which has no calculated rate.", "r²SCAN+rVV10": ["stays unless it decomposes", "stays unless it decomposes", "stays unless it decomposes"], "rev-vdW-DF2": ["stays unless it decomposes", "stays unless it decomposes", "stays unless it decomposes"], "optB88-vdW": ["stays unless it decomposes", "stays unless it decomposes", "stays unless it decomposes"]}, "Si₃N₄": {"r²SCAN+rVV10": ["doesn't stay", "doesn't stay", "doesn't stay"], "rev-vdW-DF2": ["doesn't stay", "doesn't stay", "doesn't stay"], "optB88-vdW": ["doesn't stay", "doesn't stay", "doesn't stay"], "HSE06-D3(BJ)": ["doesn't stay", "doesn't stay", "doesn't stay"], "ωB97M-V": ["doesn't stay", "doesn't stay", "doesn't stay"]}}, "log10_of_the_precursor's_uptake_on_Ru(0001)_over_that_on_Si₃N₄": {"without the inhibitor": {"r²SCAN+rVV10": [24.2, 20.6, 18.1], "rev-vdW-DF2": [24.3, 20.7, 18.2], "optB88-vdW": [20.4, 17.5, 15.5], "spread": [3.9, 3.2, 2.7]}}, "at_250_C": {"the inhibitor": "By r²SCAN+rVV10, on Ru(0001) the inhibitor stays unless it decomposes, and on Si₃N₄ it doesn't stay. On Ru(0001) no rate is given for the layer's loss by heat or H₂. The film's own surface is like Ru(0001), so in this model further doses of the inhibitor would fare on the film as they do there.", "without the inhibitor": "By r²SCAN+rVV10, on Ru(0001) the precursor binds by 3.2 eV and stays, and is assumed to be taken up at every collision, which is an upper limit, as any barrier on its way in is left out. On Ru(0001) its bound state already has a bond far longer than in the gas, and so is partly reacted. On Si₃N₄ the precursor is taken up by reacting (N–H* + Ru(EtCp)₂ → N–Ru(EtCp)* + EtCpH), at under 10^-10 s⁻¹. On Si₃N₄ part of that reaction's way has no calculated top, so the rate may be too high. On Si₃N₄ that reaction may have an easier way than the one that is given, so the rate may be too low. Its calculated uptake is at least tenfold faster on Ru(0001) by all 3 methods."}}, "run_times": {"about": "Measured hours of all the calculations that this pair draws on, most of which other records share. A card is a GPU.", "programs": ["dft", "dft", "PET-MAD-S 1.6.0", "dft-python", "simple-dftd3 1.7"], "r²SCAN+rVV10": {"core_hours": 1542.15, "card_hours": 0.31}, "rev-vdW-DF2": {"core_hours": 141.86}, "optB88-vdW": {"core_hours": 148.7}, "HSE06-D3(BJ)": {"core_hours": 12.96, "card_hours": 0.03}, "ωB97M-V": {"core_hours": 44.36, "card_hours": 0.07}, "searches, and other runs": {"core_hours": 352.03, "card_hours": 0.15}}}